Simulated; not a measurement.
{"step": "WOI3* → WI3* + O*", "face": "tetragonal WSi₂(112)", "about": "Part of a network of reactions for the thermal atomic layer deposition of WSi2 on itself. The slab was cut from the crystal at rev-vdW-DF2's lattice (a = 3.226, c = 7.858 Å), and is 8.4 Å thick, with its lowest 57% of atoms held and Si outermost. In rev-vdW-DF2 it had the lowest surface energy of 19 endings of 9 low-index faces that aren't polar, each in its smallest cell, at chemical potentials midway between those of the film's equilibria with its two neighbouring solids. In rev-vdW-DF2's tests of this slab with Cl, CO and an adatom, a finer k-mesh than the energies' moved an energy of adsorption by up to 0.005 eV (0.3%), a wider cell (where the site was the same) by 0.04 eV (2.4%), and more held layers by 0.09 eV (5.5%), where the percentages are of those energies' mean size. Its outer atoms shift off their symmetric places, in patterns that lie within 0.02 eV a cell of one another. The film is taken to be this form of the crystal, though it may grow in another, or be amorphous.", "method": "Plane-wave PAW DFT in our DFT code. rev-vdW-DF2 made the structures and vibrations, from starts that learned potentials proposed, and r²SCAN+rVV10, optB88-vdW and RPBE are single points on those structures. optB88-vdW is close kin to rev-vdW-DF2, so their agreement shows little, and RPBE has no dispersion, so it binds large fragments too weakly. A star marks what is adsorbed. Each fragment is alone in its cell on a clean face, where a film that grows is crowded and rough. Energies are electronic, with no zero-point energy unless they say so. The slab is W24Si60, with its lowest 48 atoms held, in a cell of 1.24 nm² by 25 Å, with a dipole correction. Its k-mesh is 2×2 shifted for structures and 3×3 for energies, which are extrapolated from a Gaussian smearing of 0.2 eV. Each energy had a search for lower electronic states. rev-vdW-DF2's also tested for a magnet, and the other methods have spin only where it found one. Wavenumbers are with the slab held still, so by the reduced mass the stretch of a bond to one of its atoms is too low, by up to about half where that atom is much the lighter. Reactants and products are each at their lowest found, and apart, from runs that aren't among those timed here. Atoms count as bonded within 1.22 times the sum of their covalent radii plus 0.1 Å, and hollows of different stacking aren't told apart.", "search": "The learned potential PET-MAD began 18 scans and 40 guesses with the bonds half made, and refined the lowest, which it also tried at 24 other places. Another learned potential climbed from 32 copies of the lowest tops. DFT tried 2 of the lowest paths, and a lower one may exist. Moves between sites and conformers are taken to be faster than the step. One calculator jumped between all these structures, which is the likely cause of any warning on its trajectory's energy.", "known_errors": ["Against 15 barriers of small molecules on Ru, Rh, Ir and NiAl, derived from measurements (three are those of functionals that match molecular beams, one of them RPBE), the mean absolute error was 0.41 eV (46% of the mean size) in rev-vdW-DF2, 0.50 (55%) in r²SCAN+rVV10, 0.35 (39%) in optB88-vdW and 0.16 (18%) in RPBE. On average rev-vdW-DF2 put the 7 from the gas 0.56 eV (77%) too low, the 5 splittings on the surface 0.29 eV (31%) too low and the 3 recombinations 0.28 eV (22%) too high. In rev-vdW-DF2, 29 differences between them of over 0.2 eV (0.87 on average) were 58% off, and 86% had the right sign. So rev-vdW-DF2 missed our pass mark (0.2 eV and 25%, with differences under 50% off and 85% right in sign). RPBE met it. Trends between faces are barely tested. No measured case had a halogen, a precursor or a large ligand, or was on Mo or a silicide.", "In all 26 whole reactions that were checked against tabulated enthalpies (of metal halides, carbonyls and RuO₄), all four methods put the way from the gaseous precursor to the film too far uphill, by a mean 1.6 to 1.9 eV a molecule (47% to 57% of the mean size). Their spread doesn't show this error, and how it's shared among the steps is unknown.", "A random 162 steps were searched again on PET-MAD alone, about three times as hard and from another seed. In rev-vdW-DF2 its top was over 0.1 eV lower (about 14% of a typical barrier) in 24, and that much higher in 11. Only 10 of the lower ones were converged saddles that lead to the products, and those were at most 0.5 eV lower.", "As a test of the program alone, VASP made r²SCAN+rVV10 single points on the same structures for 1099 steps of smaller fragments without spin. Its barriers differed from our DFT code's by a mean 0.004 eV (0.6% of their mean size), and by at most 0.03."], "outcome": "The top is a saddle that was converged on DFT's forces, with a negative curvature along its mode. DFT relaxations from its two sides gave the structures before and after it. Those could stop at 0.05 eV/Å, so either may be a shelf and no true minimum.", "top_above_the_reactants_eV": {"rev-vdW-DF2": 0.24, "r²SCAN+rVV10": 0.22, "optB88-vdW": 0.23, "RPBE": 0.15, "range": "0.09 eV, 43% of their mean size (0.02 eV without RPBE)"}, "reaction_energy_eV": {"rev-vdW-DF2": -0.92, "r²SCAN+rVV10": -1.05, "optB88-vdW": -0.91, "RPBE": -1.15, "range": "0.24 eV, 24% of their mean size (0.14 eV without RPBE)", "signs": "agree"}, "rates": {"about": "By transition-state theory, at kT/h over the highest in free energy of the top and the two sides, with no tunnelling, diffusion or count of equivalent paths. Where two fragments meet, a constant is per site, and is to be multiplied by both coverages. The adsorbate's atoms vibrate harmonically on a rigid slab, with imaginary modes and those under 50 cm⁻¹ raised to that, which understates the entropy of what is loosely bound.", "°C": [200, 300, 400], "forward": {"rev-vdW-DF2_zero_point_change_to_the_top_eV": -0.03, "rev-vdW-DF2_prefactor_over_the_top_at_300_°C_per_s": "2.8e+12", "log10_rate_constant_per_s": {"rev-vdW-DF2": [10.2, 10.6, 10.9], "r²SCAN+rVV10": [10.3, 10.7, 11.0], "optB88-vdW": [10.2, 10.6, 10.9], "RPBE": [11.2, 11.4, 11.6], "range": [1.0, 0.8, 0.7], "range_without_RPBE": [0.1, 0.1, 0.1]}}, "backward": {"rev-vdW-DF2_zero_point_change_to_the_top_eV": -0.02, "rev-vdW-DF2_prefactor_over_the_top_at_300_°C_per_s": "3.0e+12", "log10_rate_constant_per_s": {"rev-vdW-DF2": [0.3, 2.5, 4.0], "r²SCAN+rVV10": [-0.9, 1.4, 3.1], "optB88-vdW": [0.5, 2.6, 4.1], "RPBE": [-1.1, 1.3, 2.9], "range": [1.6, 1.3, 1.2], "range_without_RPBE": [1.4, 1.2, 1.0]}}}, "in_rev-vdW-DF2": {"apart": {"WOI3*": "W to 5 Si and 2 W; I to 1 Si (×2); I to 2 Si; O to 1 Si and 1 W", "WI3*": "W to 5 Si and 2 W; I to 1 Si (×3)", "O*": "O to 2 Si"}, "along_the_path": {"before": {"eV_against_the_top_on_the_structures_mesh": 0.0, "parting_W1–O5_Å": 2.44, "bonded": "W to 5 Si and 2 W; I to 2 Si; I to 1 Si (×2); O to 2 Si and 1 W"}, "top": {"eV_against_the_top_on_the_structures_mesh": 0.0, "parting_W1–O5_Å": 2.62, "bonded": "W to 5 Si and 2 W; I to 1 Si (×3); O to 2 Si and 1 W"}, "after": {"eV_against_the_top_on_the_structures_mesh": -0.27, "parting_W1–O5_Å": 3.21, "bonded": "W to 5 Si and 2 W; I to 1 Si (×3); O to 2 Si and 1 W"}}, "at_the_top": {"bonds_to_the_slab_Å": {"W1–Si(s)": [2.48, 2.54, 2.6, 2.63, 2.89], "W1–W(s)": [3.2, 3.2], "I2–Si(s)": [2.93], "I3–Si(s)": [2.69], "I4–Si(s)": [2.63], "O5–Si(s)": [1.75, 1.82], "O5–W(s)": [2.3]}, "own_bonds_Å": {"W1–I2": 2.9, "W1–I3": 2.92, "W1–I4": 2.99}, "bader_charge_e": -2.11, "bader_charges_e": {"W1": 0.45, "I2": -0.32, "I3": -0.36, "I4": -0.35, "O5": -1.53}, "work_function_eV": {"clean": 4.63, "with_it": 4.66}, "d_band_centre_of_the_bonded_atoms_when_clean_eV": -0.31, "largest_move_of_a_slab_atom_Å": 0.29, "wavenumbers_cm-1": "31 36 40 53 63 78 89 104 106 125 137 161 200 381 496", "structure_Å": "W1 0.00 0.00 0.75; I2 0.65 2.26 2.45; I3 1.33 -1.73 2.70; I4 -2.32 0.09 2.64; O5 -0.68 -2.50 0.39; Si(s) -0.04 -0.07 -1.79; W(s) 2.38 -0.89 -1.19; W(s) -0.86 2.37 -1.23; Si(s) -1.74 -1.47 -0.55; Si(s) 1.55 1.50 -0.47; Si(s) 1.12 -2.59 0.16; Si(s) -2.38 0.83 0.12; Si(s) 0.91 3.87 0.02; W(s) -0.81 -4.14 -1.23"}}, "doubts": ["Some of these results are doubtful; see the notes after them."], "notes_on_the_results": {"doubts": ["WOI3* moves distant atoms of the slab by up to 0.57 Å, so its energy may include a change of the face itself.", "O* moves distant atoms of the slab by up to 0.49 Å, so its energy may include a change of the face itself.", "On a rigid slab the saddle has no imaginary mode, so its lowest one is left out of the rates."]}, "run_times": ["a search for a fragment's poses with the learned potential PET-MAD (89 atoms): 737 s on 16 vCPUs (AMD EPYC).", "a search for a step's saddles with the learned potential PET-MAD (89 atoms): 1,172 s on 16 vCPUs (Intel Xeon).", "rev-vdW-DF2 search for a saddle and its ends in our DFT code, with the learned potential PET-MAD choosing the steps (89 atoms): 749 s on 16 vCPUs (Intel Xeon).", "rev-vdW-DF2 relaxation of a slab in our DFT code (84 atoms): 26 s on 16 vCPUs (AMD EPYC).", "rev-vdW-DF2 single point on a slab in our DFT code, with a search for lower electronic states, 3 runs (84 to 89 atoms): 16 to 226 s each on 16 vCPUs (AMD EPYC).", "r²SCAN+rVV10 single point on a slab in our DFT code, with a search for lower electronic states, 2 runs (84 to 89 atoms): 82 to 166 s each on 16 vCPUs (AMD EPYC, Intel Xeon).", "optB88-vdW single point on a slab in our DFT code, with a search for lower electronic states, 2 runs (84 to 89 atoms): 29 to 70 s each on 16 vCPUs (AMD EPYC).", "RPBE single point on a slab in our DFT code, with a search for lower electronic states, 2 runs (84 to 89 atoms): 19 to 28 s each on 16 vCPUs (AMD EPYC).", "searches for saddles and their ends with a learned potential, and not DFT (89 atoms): 20 s on one shared H100.", "rev-vdW-DF2 force constants of an adsorbate by finite differences in our DFT code (89 atoms): 332 s on 16 vCPUs (AMD EPYC)."]}